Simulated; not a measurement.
{"formula": "Sr3CaPo4", "space_group": "Cmmm", "property": "relaxed structure and formation energy", "method": {"name": "r²SCAN+rVV10", "program": "our DFT code", "known_error": "On compounds with a large volume per atom in our tests, it missed measured formation enthalpies by 0.06 eV per atom and volumes by 1.7% on average."}, "notes": ["A learned potential took the relaxation's first steps, and DFT finished it. No distortion of lower symmetry was looked for, except any that an order of spins or orbitals brings, so the crystal may be unstable against one.", "The values with spin–orbit coupling rest on a further run, with no atom moved. All the others leave it out. In our tests on six compounds, our DFT code and VASP differed by 0.01 eV per atom on average in the coupling's effect on the formation energy.", "The hull is built from a list of measured and predicted phases of these elements, in the same method. Most of those were relaxed by a learned potential and then loosely by DFT, which in a few left the potential's cell as it was.", "Without spin–orbit coupling, which lowers free atoms of Tl, Pb, Bi and Po, the cohesive energy is too high.", "The density takes Po's mass number as 209.", "A label such as Sr1 counts that element's sites, in the structure's order.", "Our list of phases has no other structure of this formula, so none was compared.", "Nearly all the compounds of Po from which the hull is built are copies of like elements' compounds, so a missing competing phase is likelier than usual.", "Polonium has no stable isotope, so this crystal is radioactive.", "Without spin–orbit coupling, the gap in r²SCAN+rVV10 of a compound of Pb, Bi or Po can be far wider than the real one, as it is in PbTe and Bi₂Te₃.", "With spin–orbit coupling a gap in r²SCAN+rVV10 is usually too narrow, so it needn't be nearer the real one than the gap without."], "values": {"formation_energy_eV_per_atom": -1.724, "energy_above_hull_meV_per_atom": 7, "cohesive_energy_eV_per_atom": 3.95, "band_gap_eV": 1.86, "gap_is_direct": true, "least_direct_gap_eV": 1.86, "density_g_per_cm3": 6.19, "volume_Å3_per_atom": 38.21, "magnetic_order": "none", "formation_energy_with_spin_orbit_eV_per_atom": -1.613, "band_gap_with_spin_orbit_eV": 1.08, "least_direct_gap_with_spin_orbit_eV": 1.08, "dimensions_of_bonding": 3, "is_polar": false, "nearest_neighbours_Å": {"Ca–Po": 3.31, "Sr–Po": 3.37}, "neighbours": {"Sr1": "6 Po at 3.43 Å [octahedron]", "Sr2": "6 Po at 3.37 Å [octahedron]", "Ca": "6 Po at 3.31 Å [octahedron]", "Po1": "2 Ca at 3.31 Å and 4 Sr (2 at 3.37 and 2 at 3.43 Å)", "Po2": "1 Ca at 3.31 Å and 5 Sr (4 at 3.37 and 1 at 3.43 Å)"}, "lowest_mixture_of_other_formulas": [{"formula": "SrPo", "space_group": "Fm-3m", "share_of_atoms": 0.75, "formation_energy_eV_per_atom": -1.764}, {"formula": "CaPo", "space_group": "Fm-3m", "share_of_atoms": 0.25, "formation_energy_eV_per_atom": -1.632, "structure_is_by_analogy": true}], "energy_above_that_mixture_meV_per_atom": 7}, "structure": {"cell": {"a": 9.528, "b": 13.473, "c": 4.763}, "sites": [["Sr", "2a", 0, 0, 0], ["Sr", "4f", 0.25, 0.25, 0.5], ["Ca", "2b", 0.5, 0, 0], ["Po", "4h", 0.2584, 0, 0.5], ["Po", "4i", 0, 0.2542, 0]], "relaxed_in": "r²SCAN+rVV10", "before_relaxation": {"source": "a guess, made by putting other elements into another crystal's structure, with its cell estimated from like compounds, by learned potentials and a fit to DFT's volumes", "space_group": "Cmmm", "cell": {"a": 9.571, "b": 13.539, "c": 4.787}, "sites": [["Sr", "2a", 0, 0, 0], ["Sr", "4f", 0.25, 0.25, 0.5], ["Ca", "2b", 0.5, 0, 0], ["Po", "4h", 0.2574, 0, 0.5], ["Po", "4i", 0, 0.2536, 0]]}}, "notes_on_the_results": {"notes": ["The formation energy is relative to fcc Sr (ferromagnetic in r²SCAN+rVV10, unlike the real metal; the moments lower that metal by about 8 meV per Sr atom), fcc Ca and simple cubic Po.", "The relaxed crystal is itself among the listed phases, one built by analogy with a form of Sr₃CaTe₄.", "No moments survive from a start with parallel spins.", "The band gap is direct, at Γ. The conduction bands are as low at the zone-boundary point k = (0, 1, 0.5), to within 0.01 eV. Here k is in the reciprocal axes of the conventional cell."]}, "run_times": {"relaxation_and_ground_state": ["The learned potential PET-MAD, first guess at the structure, which DFT may not use (8 atoms): 10 s on 4 vCPUs (AMD EPYC).", "Our DFT code, r²SCAN+rVV10 single point, 2 runs (8 atoms): 27 s (16 k-points) and 51 s (32 k-points, spin-polarised) on 4 vCPUs (Intel Xeon).", "Our DFT code, r²SCAN+rVV10 relaxation (8 atoms, 32 k-points, 6 steps): 90 s on 4 vCPUs (Intel Xeon).", "Our DFT code, r²SCAN+rVV10 relaxation (8 atoms, 120 k-points, 2 steps): 36 s on 16 vCPUs (Intel Xeon).", "Our DFT code, r²SCAN+rVV10 single point with band energies (8 atoms, 32 k-points, bands at 64 k-points): 13 s on 16 vCPUs (Intel Xeon).", "Our DFT code, r²SCAN+rVV10 single point with band energies (8 atoms, 32 k-points, bands at 16 k-points): 36 s on 4 vCPUs (Intel Xeon).", "Our DFT code, r²SCAN+rVV10+SOC single point with band energies, 2 runs (8 atoms, 16 k-points): 22 s (bands at 11 k-points) and 6.1 min (with a search for the band edges over many further k-points) on 16 vCPUs.", "Together these used 2.2 vCPU-hours."]}}